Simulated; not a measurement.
{"formula": "Sc3Zr3NiTe2", "space_group": "P-62m", "property": "orbital make-up of the electronic states", "method": {"name": "r²SCAN, with Löwdin's projections of the states", "program": "our DFT code", "known_error": "In our tests on 61 crystals, our DFT code and VASP agreed within 0.05 eV on a centre and 1 point on a share nine times in ten, but another choice of orbitals often changes a share by 10 to 60% of itself, and typically moves a centre by 0.1 eV, or by 0.3 for an early metal's d and 0.7 for a metal's p."}, "notes": ["Our DFT code projects the states on free atoms' orbitals, made orthogonal by Löwdin's method, and our own script averages over energy, so counts and shares are approximate.", "A shell's centre is the mean energy of the middle 80% of its filled states, over all its element's atoms, and its marks are the means around their 10% and 90% points. Its count includes its share of the bonds, so a formally empty shell has one too.", "Energies are from the Fermi level, and states are counted down to −12 eV, or −17 for Sc 3d, Zr 4d, Te 5s and Te 5p. A shell may have gaps between its marks, so its centre is a mean and needn't be a level. Weight in a distant band can pull a mark far out, and the centre too.", "Densities of states are of both spins, and are converged to about 5%, except beside narrow peaks and in dips. Those at the Fermi level are averaged over about 0.1 eV, so beside a steep edge they take in its tail.", "The rest of the states lies in shells that aren't named, such as most elements' outer s, or in no orbital, as between the atoms. Most metals' empty p shells aren't projected on, so their neighbours' counts and shares take in part of that weight.", "The d shell of Sc is wide enough to take in part of the neighbours' states, so its weight in the filled states and at the Fermi level can be too high.", "These states are calculated without spin–orbit coupling, which would split Te 5p."], "values": {"filled_shells": {"Sc 3d": {"electrons_per_atom": 2.0, "centre_eV": -1.51, "lower_mark_eV": -5.3, "upper_mark_eV": -0.2}, "Zr 4d": {"electrons_per_atom": 3.2, "centre_eV": -1.61, "lower_mark_eV": -4.3, "upper_mark_eV": -0.3}, "Ni 3d": {"electrons_per_atom": 8.7, "centre_eV": -2.63, "lower_mark_eV": -3.0, "upper_mark_eV": -1.6}, "Te 5s": {"electrons_per_atom": 1.6, "centre_eV": -12.78, "lower_mark_eV": -13.2, "upper_mark_eV": -11.0}, "Te 5p": {"electrons_per_atom": 4.4, "centre_eV": -4.64, "lower_mark_eV": -5.9, "upper_mark_eV": -2.4}}, "states_at_the_fermi_level_per_eV_per_atom": 0.8, "mean_states_per_eV_per_atom_in_ranges_from_the_fermi_level": {"−1.5 to 0 eV": 0.92, "−0.3 to 0 eV": 0.9, "0 to 0.3 eV": 0.72, "0 to 1.5 eV": 0.8}, "shares_at_the_fermi_level_percent": {"Zr 4d": 48, "Sc 3d": 35, "Ni 3d": 5, "Te 5p": 2, "the rest": 10}, "states_at_the_fermi_level_per_eV_per_atom_of_its_element": {"Sc 3d": 0.84, "Zr 4d": 1.16, "Ni 3d": 0.38, "Te 5s": 0.003, "Te 5p": 0.073}}, "structure": {"cell": {"a": 7.761, "c": 3.732}, "sites": [["Sc", "3f", 0.398, 0, 0], ["Zr", "3g", 0.7644, 0, 0.5], ["Ni", "1a", 0, 0, 0], ["Te", "2d", "1/3", "2/3", 0.5]], "relaxed_in": "r²SCAN", "starting_structure": "a calculated one from the Open Quantum Materials Database"}, "ground_state": {"method": "r²SCAN", "program": "our DFT code", "energy_above_hull_meV_per_atom": 10, "magnetic_order": "none"}, "notes_on_the_results": {"notes": ["Within 1.5 eV of the Fermi level the density of states, per eV and atom and averaged over about 0.1 eV, is highest (1.43) at +0.85 eV. It stays above half of that from +0.68 to +1.03 eV. Within 1.5 eV of the Fermi level it is lowest (0.44) at +1.15 eV."]}, "run_times": {"this_property": ["Our DFT code, r²SCAN single point with density of states (9 atoms, 360 k-points, 1,800-point k-mesh for the density of states): 38 s on 16 vCPUs (AMD EPYC)."]}}